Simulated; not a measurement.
{"material": "amorphous Hf₂Nb₂O₉ on Si₃Ge", "family": "amorphous insulators on silicon, germanium and other cubic channels", "design": {"channel": "Si3Ge", "host": "Hf", "guest": "Nb", "share": 0.5, "nitrogen": 0}, "what": "one cell of amorphous Hf₂Nb₂O₉", "formula": "Hf16Nb16O72", "method": "Quenched from the melt with the learned potential PET-MAD, which also gave the vibrations, and relaxed with its cell in r²SCAN (our DFT code). The gap with vibrations is from one snapshot, so its difference from the gap at rest is noisy. A gap is at Γ. It passes over one filled level for every 20 anions, and up to as many empty ones that are spread over fewer than ten atoms. The number of empty levels that are passed over is 0 in r²SCAN, 0 in HSE06, and in dielectric-dependent PBE0 0 at rest and 3 in the snapshot. So those four gaps may not all end on the same level. With no empty level passed over in each, and the same filled ones, the gaps would be 3.92, 5.00, 5.81 and 5.30 eV. Our DFT code is version 0.2.0, and VASP is version 6.6.1, in our patched build r10. PET-MAD gives forces in two ways, as the gradient of its energy and by a quicker direct prediction, which needn't agree with it. This cell was quenched with the gradient, and the glasses in the method's own check against measurements with the direct forces. The optical permittivity is from r²SCAN in VASP.", "check_against_measurements": {"summary": "This method failed its check, against internal photoemission from one group on 12 channels and photoemission from seven groups on silicon. Between channels, a change in the insulator's conduction edge over the channel's valence edge was 0.68 eV off (root mean square), where 0.5 was allowed and predicting no change gives 0.70. A change of insulator was 0.69 eV off for electrons, against 0.64, and 0.87 for holes, against 0.92. Without silica, both were about twice as far off as predicting no change. Against internal photoemission, the conduction edges of insulators other than silica lay 0.5 eV too low on silicon, on average, and 0.5 eV too high on germanium. Barriers for holes were 0.7 eV too high on average, and Al₂O₃'s and HfO₂'s on silicon 0.9 to 2.3 eV too high. Nine of the alloy channels weren't compared, SiGe among them. The channel's gap, which the barrier for electrons subtracts, is unchecked, as are the density, the permittivity and the bonds.", "properties": {}}, "caveats": ["By our own rule, a cell is partly crystallised if its cations' strongest Bragg peak is over half a perfect crystal's. Glassy ones have 0.15 to 0.4 of it, and some lie between.", "The hybrid's gaps of these glasses can miss those of real films by about 2 eV either way. Silica's is 9.9 eV against a measured 8.9 (Afanas'ev and Stesmans, 2000)."], "quench_ps": 14.4, "partly_crystallised": false, "density_g_cm3": 5.872, "optical_permittivity_zz": 3.93, "gap_ev": {"r2scan": 3.921, "hse06": 4.999, "dielectric_dependent_pbe0": 5.809, "dielectric_dependent_pbe0_with_vibrations": 5.577}, "cations": {"Hf": {"anions_around": 5.875, "median_bond_angstrom": 2.087}, "Nb": {"anions_around": 5.438, "median_bond_angstrom": 1.961}}, "largest_force_left_ev_angstrom": 0.04, "structure_from_learned_potential": {"lattice_angstrom": [[11.598, 0.0, 0.0], [0.0, 11.598, 0.0], [0.0, 0.0, 11.598]], "sites_fractional": [["O", 0.5447, 0.7975, 0.7862], ["Hf", 0.5412, 0.1941, 0.9311], ["Nb", 0.7907, 0.1195, 0.8147], ["O", 0.437, 0.8189, 0.4785], ["Hf", 0.2494, 0.855, 0.3896], ["O", 0.9371, 0.3265, 0.5648], ["O", 0.9328, 0.6812, 0.803], ["Hf", 0.0029, 0.2494, 0.7033], ["O", 0.0589, 0.1286, 0.5801], ["O", 0.7098, 0.1392, 0.9651], ["Nb", 0.3859, 0.0811, 0.192], ["O", 0.5523, 0.8167, 0.2423], ["O", 0.9247, 0.9019, 0.5661], ["O", 0.4838, 0.9917, 0.6395], ["O", 0.8252, 0.5931, 0.1091], ["Nb", 0.0571, 0.0129, 0.8987], ["O", 0.062, 0.2166, 0.9113], ["O", 0.8637, 0.3612, 0.0335], ["Nb", 0.6166, 0.8747, 0.9096], ["O", 0.8853, 0.5312, 0.6522], ["O", 0.103, 0.3629, 0.1489], ["Hf", 0.6273, 0.2395, 0.3026], ["O", 0.5374, 0.2212, 0.4842], ["O", 0.1769, 0.9269, 0.5276], ["O", 0.215, 0.3828, 0.9371], ["O", 0.5338, 0.0053, 0.917], ["O", 0.5374, 0.7762, 0.024], ["O", 0.0843, 0.9117, 0.7694], ["O", 0.2389, 0.6988, 0.4749], ["O", 0.0202, 0.4067, 0.7968], ["Nb", 0.0476, 0.5613, 0.7694], ["Nb", 0.4363, 0.8318, 0.6625], ["Nb", 0.7872, 0.0534, 0.0938], ["O", 0.0216, 0.5493, 0.9626], ["O", 0.4332, 0.5325, 0.8271], ["O", 0.758, 0.7683, 0.978], ["O", 0.769, 0.7316, 0.282], ["Nb", 0.7768, 0.5995, 0.7305], ["O", 0.2533, 0.1622, 0.205], ["Hf", 0.5943, 0.1157, 0.6074], ["O", 0.475, 0.1735, 0.0927], ["O", 0.4095, 0.3705, 0.6429], ["O", 0.8951, 0.0571, 0.9569], ["O", 0.738, 0.9354, 0.7979], ["O", 0.5407, 0.083, 0.2892], ["Nb", 0.5105, 0.4646, 0.1841], ["Hf", 0.3087, 0.5366, 0.9416], ["O", 0.2693, 0.2655, 0.4138], ["O", 0.1091, 0.016, 0.0598], ["Nb", 0.037, 0.8961, 0.1414], ["Hf", 0.1469, 0.2804, 0.2925], ["O", 0.7553, 0.2689, 0.4103], ["Nb", 0.0586, 0.9767, 0.6204], ["Nb", 0.7297, 0.4457, 0.0206], ["O", 0.1045, 0.5494, 0.6113], ["Hf", 0.4048, 0.3461, 0.467], ["O", 0.356, 0.9481, 0.1073], ["O", 0.2097, 0.0706, 0.8629], ["Nb", 0.1381, 0.56, 0.4573], ["O", 0.9574, 0.0793, 0.76], ["O", 0.99, 0.731, 0.1477], ["O", 0.2951, 0.4978, 0.4195], ["O", 0.4784, 0.3427, 0.3003], ["O", 0.9911, 0.2214, 0.3308], ["Nb", 0.2326, 0.2342, 0.853], ["Hf", 0.8981, 0.628, 0.2679], ["O", 0.8639, 0.4732, 0.3376], ["O", 0.0083, 0.8512, 0.9721], ["Hf", 0.0369, 0.375, 0.9947], ["O", 0.4289, 0.6573, 0.6194], ["O", 0.3931, 0.2343, 0.8575], ["Nb", 0.9042, 0.3332, 0.41], ["Hf", 0.7668, 0.9032, 0.6214], ["O", 0.6174, 0.1734, 0.7682], ["Hf", 0.4048, 0.6358, 0.4312], ["Hf", 0.6791, 0.7291, 0.1324], ["Hf", 0.3973, 0.783, 0.1307], ["O", 0.0319, 0.651, 0.3791], ["O", 0.6191, 0.3543, 0.9515], ["O", 0.7371, 0.736, 0.6502], ["O", 0.644, 0.5058, 0.6954], ["Hf", 0.5334, 0.9245, 0.3709], ["O", 0.3656, 0.9781, 0.3393], ["O", 0.8418, 0.2628, 0.7871], ["Nb", 0.4841, 0.5088, 0.6733], ["O", 0.3052, 0.8443, 0.7249], ["O", 0.7636, 0.0837, 0.6404], ["O", 0.308, 0.679, 0.0344], ["O", 0.134, 0.8869, 0.2694], ["Hf", 0.9194, 0.6906, 0.9829], ["O", 0.6566, 0.3722, 0.1805], ["O", 0.6858, 0.9348, 0.09], ["O", 0.1822, 0.2679, 0.7099], ["O", 0.7725, 0.5442, 0.8933], ["O", 0.3946, 0.4534, 0.0785], ["O", 0.1926, 0.5957, 0.8206], ["O", 0.4905, 0.5865, 0.2814], ["O", 0.334, 0.739, 0.2849], ["O", 0.0829, 0.4171, 0.3931], ["O", 0.7466, 0.1586, 0.2019], ["O", 0.6131, 0.5675, 0.0904], ["O", 0.9051, 0.9723, 0.1854], ["O", 0.6548, 0.9561, 0.495], ["O", 0.502, 0.5008, 0.4945]]}, "structure_after_r2scan": {"lattice_angstrom": [[11.953, -0.05, -0.178], [-0.05, 11.308, 0.113], [-0.178, 0.113, 11.5]], "sites_fractional": [["O", 0.5442, 0.7924, 0.7885], ["Hf", 0.5414, 0.1977, 0.9281], ["Nb", 0.7885, 0.1234, 0.8177], ["O", 0.43, 0.8252, 0.4781], ["Hf", 0.2522, 0.8648, 0.3928], ["O", 0.9446, 0.3287, 0.5656], ["O", 0.9274, 0.6877, 0.8017], ["Hf", 0.0053, 0.2474, 0.7095], ["O", 0.0608, 0.1278, 0.5885], ["O", 0.7086, 0.1426, 0.9672], ["Nb", 0.3863, 0.0853, 0.1871], ["O", 0.5535, 0.8088, 0.2534], ["O", 0.9172, 0.9007, 0.5676], ["O", 0.4815, 0.9965, 0.6406], ["O", 0.8255, 0.5905, 0.1147], ["Nb", 0.0502, 0.0149, 0.9005], ["O", 0.057, 0.214, 0.9027], ["O", 0.8653, 0.3569, 0.0354], ["Nb", 0.6162, 0.8734, 0.9095], ["O", 0.8792, 0.5316, 0.6528], ["O", 0.0993, 0.3598, 0.1479], ["Hf", 0.6327, 0.2394, 0.3049], ["O", 0.5461, 0.222, 0.4754], ["O", 0.1642, 0.9203, 0.5255], ["O", 0.2097, 0.3816, 0.9405], ["O", 0.5372, 0.0084, 0.9146], ["O", 0.5399, 0.7798, 0.0285], ["O", 0.0866, 0.9115, 0.7719], ["O", 0.2423, 0.6978, 0.4727], ["O", 0.0201, 0.4109, 0.7979], ["Nb", 0.0427, 0.5701, 0.769], ["Nb", 0.4367, 0.8311, 0.6617], ["Nb", 0.7869, 0.056, 0.0976], ["O", 0.016, 0.5517, 0.9645], ["O", 0.4212, 0.5246, 0.8104], ["O", 0.7557, 0.7735, 0.983], ["O", 0.7748, 0.7311, 0.2895], ["Nb", 0.7746, 0.5967, 0.7315], ["O", 0.2565, 0.1667, 0.1902], ["Hf", 0.5939, 0.1196, 0.6092], ["O", 0.4776, 0.1779, 0.0883], ["O", 0.4244, 0.3554, 0.6328], ["O", 0.8897, 0.0614, 0.9594], ["O", 0.734, 0.937, 0.7992], ["O", 0.5437, 0.083, 0.2831], ["Nb", 0.511, 0.4643, 0.1709], ["Hf", 0.3088, 0.5331, 0.9306], ["O", 0.2779, 0.2556, 0.4044], ["O", 0.096, 0.0268, 0.0657], ["Nb", 0.033, 0.8996, 0.1472], ["Hf", 0.1478, 0.2723, 0.2913], ["O", 0.7647, 0.2603, 0.4127], ["Nb", 0.0538, 0.97, 0.6204], ["Nb", 0.7357, 0.4447, 0.0299], ["O", 0.0971, 0.5553, 0.6122], ["Hf", 0.4094, 0.343, 0.4554], ["O", 0.3626, 0.9446, 0.1084], ["O", 0.2047, 0.0676, 0.8767], ["Nb", 0.1415, 0.5575, 0.4598], ["O", 0.9477, 0.0718, 0.7604], ["O", 0.9873, 0.73, 0.1495], ["O", 0.2971, 0.4942, 0.4265], ["O", 0.4833, 0.3418, 0.2917], ["O", 0.9985, 0.2089, 0.3343], ["Nb", 0.2349, 0.2321, 0.8586], ["Hf", 0.9007, 0.6285, 0.2724], ["O", 0.8746, 0.465, 0.3348], ["O", 0.0032, 0.8556, 0.9738], ["Hf", 0.033, 0.3738, 0.992], ["O", 0.4352, 0.6556, 0.6121], ["O", 0.3905, 0.2358, 0.8579], ["Nb", 0.9107, 0.3214, 0.4098], ["Hf", 0.7658, 0.9064, 0.6234], ["O", 0.6193, 0.1828, 0.7682], ["Hf", 0.4009, 0.6375, 0.424], ["Hf", 0.6814, 0.7364, 0.1406], ["Hf", 0.4033, 0.7738, 0.1335], ["O", 0.0378, 0.6495, 0.379], ["O", 0.6232, 0.3595, 0.9547], ["O", 0.7302, 0.7356, 0.6508], ["O", 0.6429, 0.4998, 0.7019], ["Hf", 0.5306, 0.9275, 0.3725], ["O", 0.367, 0.9917, 0.3413], ["O", 0.8456, 0.2668, 0.7863], ["Nb", 0.4895, 0.5016, 0.6658], ["O", 0.3092, 0.8394, 0.7208], ["O", 0.7589, 0.0897, 0.6409], ["O", 0.3174, 0.671, 0.0312], ["O", 0.1334, 0.8938, 0.2733], ["Hf", 0.9119, 0.6901, 0.9833], ["O", 0.6612, 0.3766, 0.1849], ["O", 0.6862, 0.9348, 0.1007], ["O", 0.181, 0.2714, 0.7155], ["O", 0.7769, 0.5503, 0.8997], ["O", 0.4063, 0.4408, 0.0564], ["O", 0.1836, 0.604, 0.8246], ["O", 0.4632, 0.5877, 0.258], ["O", 0.3287, 0.7502, 0.2848], ["O", 0.0928, 0.4107, 0.3929], ["O", 0.7489, 0.1599, 0.2065], ["O", 0.6171, 0.5724, 0.0938], ["O", 0.9035, 0.9708, 0.1903], ["O", 0.6483, 0.9558, 0.4994], ["O", 0.505, 0.5022, 0.4849]]}, "run_times": ["r²SCAN and HSE06 on the channel's crystal in our DFT code (8 atoms): 120 s on 16 vCPUs (Intel Xeon).", "melt and quench of the insulator on the channel with PET-MAD, 10 runs (221 atoms): 998 to 1,683 s each on 16 vCPUs (AMD EPYC).", "r²SCAN relaxation of the stack in our DFT code, 10 runs (221 atoms): 234 to 936 s each on 16 vCPUs (AMD EPYC, Intel Xeon).", "melt, quench and vibrations of the glass with PET-MAD, on its energy's gradient, 6 runs (104 atoms): 3,554 to 3,708 s each on 4 vCPUs (AMD EPYC).", "r²SCAN relaxation of the glass in our DFT code, 6 runs (104 atoms): 164 to 990 s each on 16 vCPUs (AMD EPYC, Intel Xeon).", "levels of the glass in our DFT code, once with HSE06 and twice with dielectric-dependent PBE0, 6 runs (104 atoms): 339 to 436 s each on 16 vCPUs (AMD EPYC)."]}